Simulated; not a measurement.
{"material": "amorphous SiO₂/largely crystalline HfO₂ with an oxide layer of 75% Sr and 25% Nd", "family": "dipole layers between amorphous silica and largely crystalline hafnia", "design": {"dopant": "Nd", "codopant": "Sr", "share": 75}, "added_cations_1e14_per_cm2": {"Nd": 1.81, "Sr": 5.44}, "method": "Learned potentials made this structure. NEP89 quenched the two films, and PET-MAD relaxed them, and then, with every mass set to 25 u, melted the middle of the stack at 5000 K, held it at 3200 K for 4.5 ps, cooled it to 1400 K in 9 ps and then to 100 K, and relaxed it. r²SCAN in our DFT code at 500 eV (PAW, Γ point, dipole correction) then relaxed it for up to 12 steps, towards 0.12 eV/Å. Atoms tagged 0 stayed where the potentials put them, and those tagged 2 moved as one body. The undoped stacks' and crystalline oxides' values were calculated beforehand in our DFT code, with the same PAW files. A threshold shift is the vacuum step of a blank, which is the same stack with a layer of HfO₂, less this stack's. The learned potential is poor for open 4f shells, so it melted La in place of Nd, and only the DFT relaxation tells the two apart. There Nd is trivalent, with its 4f electrons held in the core, so their levels are left out of the gap.", "check_against_measurements": "This method missed its check: for six elements, differences between mean shifts were 0.32 V off, where 0.25 was allowed and predicting no change gives 0.44. That supports a large change's direction, and not its size. The other quantities are unchecked. No measured shift was compared for Nd. Measured with Sr alone, in other stacks: the most negative of five caps of unknown dose (Kirsch et al., Applied Physics Letters, 2008), whose shifts were 0.25 to 0.6 V in size (Sivasubramani et al., VLSI Symposium 2007).", "limits": "There is no silicon channel, gate metal or fixed charge, and the layer was put at the interface by hand. The potentials have no explicit long-range electrostatics. PET-MAD's energies favour large dipoles more than r²SCAN's do, so it probably exaggerates differences between layers. The slab's free faces can set its gap. The melt's height is fixed by an assumed volume for each oxide, which the added thickness mostly repeats.", "note": "This is one small glass. Its step scatters from glass to glass by 0.6 to 1.2 V, depending on the layer, so only the mean of many is a prediction. A state's shares are as our DFT code divides it among the atoms, and another division would give other shares.", "caution": "Some of these results are doubtful; see the notes after them.", "zero_of_the_shifts": "The blank only adds HfO₂ to HfO₂, which should shift nothing, yet its vacuum step lies 0.26 ± 0.05 V from that of the stack with no layer, for an unknown cause. So the zero of these shifts is unsure by about that much, and those from the blank were mostly more negative than the measured ones.", "threshold_shift_of_all_cells_V": {"mean": -0.955, "standard_error": 0.083, "cells": 128, "mean_from_the_stack_with_no_layer": -0.69}, "r2SCAN": {"vacuum_step_hafnia_less_silica_eV": 0.838, "slab_gap_eV": 3.288, "highest_filled_state_shares": {"Si": 0.0, "O": 0.95, "Hf": 0.05, "Nd": 0.0, "Sr": 0.0}, "lowest_empty_state_shares": {"Si": 0.24, "O": 0.71, "Hf": 0.01, "Nd": 0.0, "Sr": 0.04}, "threshold_shift_V": -2.617, "largest_force_left_eV_per_angstrom": 0.066, "dopants": {"Nd": {"effective_coordination_number": 4.98, "oxygen_bond_angstrom": 2.371, "share_of_its_oxygens_on_Si": 0.27, "share_of_its_oxygens_on_Hf": 0.82}, "Sr": {"effective_coordination_number": 4.73, "oxygen_bond_angstrom": 2.479, "share_of_its_oxygens_on_Si": 0.38, "share_of_its_oxygens_on_Hf": 0.69}}, "Si_O_Si_bridges": 43, "oxygens_on_one_Si": 10, "O_O_bonds": 0}, "structure_from_the_learned_potentials": {"cell_angstrom": [10.5, 10.5, 29.0], "elements": "Si O O Si O O O O O O O O O O Si O O O O Si O Si O Si O O O Si O O Si O Si Si O O O O O Si O O Si Si Si Si Si O O O O O O Si Si O O O Si Si Si Si O O O O O O Si Si O O O O O Hf O O Hf Hf O O O Hf Hf O Hf O Hf O O Hf O O O O O O O O O O Hf Hf O Hf O Hf Hf Hf O O Hf O O O O O O O O Hf O O O O O O Hf O O Hf O Hf Hf O Hf O Hf Hf Hf O O O O O Nd Sr O O Sr O Sr Sr O O Sr O Sr Nd O", "tags": "01100000110010110111111101010010011001101110101111100110110000110000011012222112121222122211122222122121112111112111221112112121122211112221212211111111111111111", "positions_angstrom": [[5.218, 5.362, 7.865], [6.966, 4.972, 11.643], [8.03, 4.608, 9.345], [4.324, 3.213, 5.976], [1.137, 1.319, 5.792], [6.629, 0.207, 5.994], [0.399, 10.289, 7.946], [4.559, 6.758, 7.306], [1.861, 5.506, 8.95], [1.865, 9.437, 12.874], [2.836, 3.386, 5.334], [2.194, 7.564, 6.522], [1.046, 8.149, 9.594], [7.838, 1.337, 8.111], [1.588, 3.881, 8.959], [7.301, 4.191, 14.164], [4.456, 1.588, 6.104], [9.505, 9.688, 9.958], [4.846, 4.991, 13.028], [0.893, 0.605, 15.895], [5.484, 5.297, 9.483], [4.194, 10.009, 9.249], [2.48, 3.205, 10.151], [6.713, 4.388, 10.185], [0.028, 6.51, 5.373], [0.823, 1.13, 10.065], [10.154, 7.907, 7.527], [6.429, 5.126, 13.218], [5.563, 3.87, 5.1], [4.366, 4.037, 7.398], [1.36, 0.408, 12.951], [4.326, 9.26, 6.153], [7.028, 4.199, 5.802], [9.526, 4.968, 9.001], [6.883, 6.662, 13.749], [3.38, 8.829, 8.518], [7.637, 2.713, 6.01], [3.358, 0.734, 9.822], [4.383, 2.39, 15.218], [1.472, 2.885, 6.07], [6.733, 8.853, 12.264], [10.297, 0.562, 12.327], [6.16, 8.135, 13.647], [0.607, 7.782, 6.203], [1.116, 6.585, 10.076], [0.201, 0.11, 6.324], [9.956, 0.584, 10.709], [4.834, 9.224, 10.53], [2.297, 1.545, 12.152], [5.244, 0.582, 12.482], [6.796, 0.232, 10.343], [1.792, 2.91, 7.662], [9.182, 0.542, 6.013], [5.925, 10.024, 11.493], [7.431, 1.541, 9.672], [9.522, 5.233, 7.423], [6.429, 2.795, 10.005], [0.008, 3.721, 9.317], [10.381, 8.952, 8.759], [7.81, 1.194, 6.51], [5.103, 0.162, 6.546], [3.623, 8.076, 7.092], [10.022, 6.171, 9.959], [8.798, 1.715, 10.561], [5.194, 0.178, 8.154], [0.514, 9.245, 5.489], [6.644, 5.122, 7.097], [0.252, 3.848, 5.597], [9.777, 5.136, 5.836], [2.268, 1.644, 10.529], [1.907, 6.403, 11.429], [8.309, 4.967, 5.114], [10.246, 2.014, 19.271], [5.395, 8.39, 22.076], [5.396, 5.671, 21.891], [1.898, 6.925, 23.473], [1.897, 5.672, 21.891], [4.588, 7.861, 13.422], [8.804, 5.471, 19.742], [5.393, 1.67, 23.465], [8.091, 2.1, 17.507], [3.643, 0.377, 23.829], [3.407, 6.8, 19.909], [7.144, 9.508, 22.362], [0.145, 4.263, 22.379], [1.892, 3.145, 22.083], [5.156, 8.822, 16.666], [7.141, 2.817, 23.899], [8.892, 1.67, 23.467], [8.894, 3.148, 22.086], [7.138, 1.205, 14.848], [5.217, 10.395, 19.517], [7.265, 4.256, 20.257], [7.144, 8.072, 23.895], [1.888, 0.421, 21.878], [8.899, 5.676, 21.897], [8.891, 0.423, 21.878], [1.897, 8.392, 22.075], [6.839, 7.585, 16.935], [0.142, 2.816, 23.9], [5.393, 0.419, 21.877], [7.156, 6.782, 19.929], [3.644, 4.26, 22.372], [2.992, 8.35, 18.696], [5.123, 1.801, 19.195], [5.303, 5.985, 19.719], [3.646, 8.073, 23.894], [1.988, 5.315, 19.664], [10.057, 2.722, 17.502], [7.471, 8.351, 18.671], [7.107, 9.793, 20.159], [1.203, 9.263, 18.872], [5.396, 6.924, 23.474], [9.272, 7.304, 18.833], [1.897, 4.126, 17.955], [2.301, 5.579, 15.085], [7.141, 0.375, 23.834], [3.648, 5.628, 23.846], [1.436, 1.573, 17.048], [5.279, 8.129, 18.85], [5.425, 5.048, 18.004], [3.646, 9.508, 22.358], [9.308, 4.598, 17.97], [3.689, 4.314, 20.163], [7.146, 5.629, 23.852], [0.154, 4.734, 20.309], [8.896, 8.394, 22.084], [1.434, 6.718, 18.191], [0.037, 8.276, 17.56], [5.395, 3.144, 22.08], [0.153, 5.629, 23.855], [1.891, 1.67, 23.466], [6.419, 10.224, 17.635], [7.925, 0.447, 16.509], [0.991, 5.329, 16.472], [9.799, 1.072, 15.855], [0.146, 9.51, 22.36], [0.14, 0.375, 23.835], [8.898, 6.927, 23.48], [5.211, 0.792, 14.474], [7.144, 4.262, 22.377], [10.304, 6.902, 16.063], [3.642, 2.818, 23.895], [0.15, 8.073, 23.893], [1.003, 9.504, 16.02], [3.538, 9.658, 20.317], [2.519, 8.003, 14.606], [2.993, 3.716, 13.765], [8.938, 9.5, 17.54], [3.515, 7.702, 16.774], [7.95, 1.838, 19.979], [3.906, 10.062, 17.914], [4.207, 6.758, 11.324], [7.98, 5.67, 16.088], [6.441, 9.147, 14.882], [4.049, 9.914, 15.239], [1.893, 1.041, 19.475], [1.364, 1.138, 14.401], [8.997, 2.542, 13.951], [4.301, 3.192, 17.652], [10.378, 3.872, 15.649]]}, "structure_after_r2SCAN": {"cell_angstrom": [10.5, 10.5, 29.0], "elements": "Si O O Si O O O O O O O O O O Si O O O O Si O Si O Si O O O Si O O Si O Si Si O O O O O Si O O Si Si Si Si Si O O O O O O Si Si O O O Si Si Si Si O O O O O O Si Si O O O O O Hf O O Hf Hf O O O Hf Hf O Hf O Hf O O Hf O O O O O O O O O O Hf Hf O Hf O Hf Hf Hf O O Hf O O O O O O O O Hf O O O O O O Hf O O Hf O Hf Hf O Hf O Hf Hf Hf O O O O O Nd Sr O O Sr O Sr Sr O O Sr O Sr Nd O", "tags": "01100000110010110111111101010010011001101110101111100110110000110000011012222112121222122211122222122121112111112111221112112121122211112221212211111111111111111", "positions_angstrom": [[5.218, 5.362, 7.865], [6.919, 4.868, 11.628], [7.991, 4.548, 9.322], [4.324, 3.213, 5.976], [1.137, 1.319, 5.792], [6.629, 0.207, 5.994], [0.399, 10.289, 7.946], [4.559, 6.758, 7.306], [1.825, 5.461, 8.982], [1.747, 9.261, 12.827], [2.836, 3.386, 5.334], [2.194, 7.564, 6.522], [1.022, 8.122, 9.598], [7.838, 1.337, 8.111], [1.552, 3.836, 8.992], [7.109, 3.966, 14.117], [4.456, 1.588, 6.104], [9.444, 9.653, 9.908], [4.722, 4.796, 12.906], [0.676, 0.257, 15.921], [5.466, 5.263, 9.471], [4.187, 10.005, 9.261], [2.399, 3.134, 10.2], [6.674, 4.318, 10.168], [0.028, 6.51, 5.373], [0.774, 1.057, 10.082], [10.154, 7.907, 7.527], [6.296, 4.951, 13.176], [5.563, 3.87, 5.1], [4.366, 4.037, 7.398], [1.242, 0.225, 12.971], [4.326, 9.26, 6.153], [7.028, 4.199, 5.802], [9.485, 4.928, 8.997], [6.7, 6.477, 13.733], [3.38, 8.829, 8.518], [7.637, 2.713, 6.01], [3.33, 0.716, 9.84], [4.122, 2.167, 15.299], [1.472, 2.885, 6.07], [6.591, 8.713, 12.304], [10.194, 0.43, 12.317], [5.981, 7.954, 13.669], [0.607, 7.782, 6.203], [1.054, 6.554, 10.093], [0.201, 0.11, 6.324], [9.894, 0.526, 10.713], [4.8, 9.181, 10.518], [2.183, 1.411, 12.206], [5.144, 0.468, 12.535], [6.76, 0.183, 10.413], [1.792, 2.91, 7.662], [9.182, 0.542, 6.013], [5.857, 9.937, 11.545], [7.385, 1.475, 9.68], [9.522, 5.233, 7.423], [6.373, 2.733, 9.956], [-0.035, 3.677, 9.3], [10.381, 8.952, 8.759], [7.81, 1.194, 6.51], [5.103, 0.162, 6.546], [3.623, 8.076, 7.092], [9.968, 6.145, 9.937], [8.758, 1.671, 10.546], [5.194, 0.178, 8.154], [0.514, 9.245, 5.489], [6.644, 5.122, 7.097], [0.252, 3.848, 5.597], [9.777, 5.136, 5.836], [2.208, 1.566, 10.587], [1.804, 6.341, 11.455], [8.309, 4.967, 5.114], [10.039, 1.641, 19.305], [5.046, 7.884, 22.074], [5.047, 5.164, 21.89], [1.549, 6.419, 23.472], [1.548, 5.165, 21.89], [4.411, 7.674, 13.422], [8.465, 5.034, 19.75], [5.044, 1.164, 23.463], [7.917, 1.736, 17.576], [3.294, -0.13, 23.828], [3.081, 6.372, 19.901], [6.795, 9.001, 22.36], [-0.204, 3.756, 22.378], [1.543, 2.639, 22.081], [4.888, 8.501, 16.672], [6.792, 2.311, 23.898], [8.542, 1.164, 23.466], [8.545, 2.642, 22.085], [6.893, 0.982, 14.949], [4.876, 9.987, 19.545], [6.964, 3.771, 20.245], [6.795, 7.565, 23.894], [1.539, -0.085, 21.877], [8.55, 5.17, 21.896], [8.542, -0.083, 21.877], [1.548, 7.886, 22.074], [6.567, 7.258, 16.912], [-0.207, 2.31, 23.899], [5.044, -0.087, 21.876], [6.817, 6.328, 19.899], [3.295, 3.754, 22.37], [2.698, 7.917, 18.654], [4.505, 1.358, 19.222], [4.959, 5.545, 19.729], [3.297, 7.567, 23.893], [1.632, 4.914, 19.67], [9.892, 2.398, 17.559], [7.158, 7.943, 18.703], [6.779, 9.361, 20.172], [0.919, 8.868, 18.856], [5.046, 6.417, 23.473], [8.967, 6.906, 18.863], [1.507, 3.755, 17.903], [1.966, 5.413, 14.979], [6.792, -0.131, 23.833], [3.299, 5.122, 23.845], [1.246, 1.196, 17.088], [4.975, 7.727, 18.825], [5.033, 4.627, 18.018], [3.296, 9.002, 22.356], [9.03, 4.24, 17.96], [3.282, 3.857, 20.128], [6.796, 5.122, 23.85], [-0.186, 4.303, 20.308], [8.546, 7.888, 22.082], [1.137, 6.34, 18.148], [-0.291, 7.906, 17.591], [5.046, 2.638, 22.078], [-0.196, 5.123, 23.853], [1.542, 1.164, 23.465], [6.123, 9.92, 17.666], [7.682, 0.114, 16.579], [0.699, 5.054, 16.405], [9.583, 0.703, 15.888], [-0.203, 9.004, 22.358], [-0.209, -0.131, 23.833], [8.548, 6.42, 23.478], [4.986, 0.581, 14.551], [6.795, 3.756, 22.375], [9.938, 6.56, 16.07], [3.293, 2.311, 23.894], [-0.2, 7.566, 23.892], [0.772, 9.144, 15.987], [3.221, 9.167, 20.312], [2.319, 7.803, 14.594], [2.885, 3.579, 13.794], [8.642, 9.143, 17.612], [3.262, 7.345, 16.686], [7.758, 1.359, 19.991], [3.597, 9.628, 17.912], [4.104, 6.654, 11.325], [7.68, 5.322, 16.144], [6.24, 8.936, 14.918], [3.825, 9.661, 15.243], [1.666, 0.608, 19.548], [1.181, 0.858, 14.453], [8.786, 2.258, 14.046], [3.802, 2.814, 17.701], [10.154, 3.532, 15.631]]}, "notes_on_the_results": {"known_limit": "Where our DFT code holds a lanthanide's 4f shell in the core, it uses pslibrary's PAW files with an added f projector. That projector was set by agreement with VASP, so a repeat in VASP isn't wholly independent. "}, "run_times": ["melt and quench of 2 cells with the learned potential PET-MAD, 64 runs (161 atoms): 1,930 to 5,712 s each on 4 vCPUs (AMD EPYC, Intel Xeon).", "r²SCAN relaxation in our DFT code, 128 runs (161 atoms): 146 to 1,354 s each on 16 vCPUs (AMD EPYC, Intel Xeon).", "HSE06 single point in our DFT code, 4 runs (161 atoms): 535 to 1,103 s each on 16 vCPUs (AMD EPYC, Intel Xeon)."]}